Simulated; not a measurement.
{"formula": "MoMnNi2P4", "space_group": "Pmm2", "property": "relaxed structure and formation energy", "method": {"name": "r²SCAN", "program": "dft", "known_error": "On magnetic metals in our tests, it missed measured formation enthalpies by 0.08 eV per atom and volumes by 2% on average. Its competing phases and elements may have used any of our builds. Put on one zero, their energies agreed within 0.13 meV per atom in nine of ten, but about one magnetic run in fifty ended in another state."}, "notes": ["A learned potential took the relaxation's first steps, and DFT finished it. No distortion of lower symmetry was looked for, except any that an order of spins or orbitals brings, so the crystal may be unstable against one.", "The hull is built from a list of measured and predicted phases of these elements, in the same method. Most of those were relaxed by a learned potential and then loosely by DFT, which in a few left the potential's cell as it was.", "In our tests the cohesive energies of 22 transition metals missed by 0.4 eV per atom on average, and a compound carries its elements' errors in proportion.", "The states at the Fermi level are averaged over about 0.1 eV.", "A label such as Mo1 counts that element's sites, in the structure's order.", "Our list of phases has no other structure of this formula, so none was compared.", "r²SCAN can give a metal moments that are too large, or that the real one lacks, and can choose the wrong order."], "values": {"formation_energy_eV_per_atom": -0.531, "energy_above_hull_meV_per_atom": 54, "cohesive_energy_eV_per_atom": 4.49, "band_gap_eV": 0.0, "states_at_fermi_level_per_eV_per_atom": 0.28, "unenhanced_sommerfeld_coefficient_mJ_per_K2_per_mol_of_atoms": 0.67, "density_g_per_cm3": 6.27, "volume_Å3_per_atom": 12.98, "magnetic_order": "antiferromagnetic", "kind_of_order_is_decided_in_this_method": true, "net_moment_μB_per_formula_unit": 0.0, "dimensions_of_bonding": 3, "is_polar": true, "nearest_neighbours_Å": {"Ni–P": 2.25, "Mn–P": 2.3, "Mo–P": 2.46}, "neighbours": {"Mo1 and Mo2": "6 P at 2.46 to 2.47 Å, 2 Ni at 2.77 to 2.78 Å and 6 Mo at 3.30 to 3.34 Å [MoP₆ trigonal prism]", "Mn1": "6 P (4 at 2.36 and 2 at 2.39 Å) and 2 Ni at 2.66 Å [distorted MnP₆ trigonal prism]", "Mn2": "6 P (2 at 2.30 and 4 at 2.34 Å) and 2 Ni at 2.65 Å [distorted MnP₆ trigonal prism]", "Ni1 and Ni2": "6 P at 2.25 to 2.37 Å, 1 Mn at 2.65 to 2.66 Å and 1 Mo at 2.77 to 2.78 Å [NiP₆ octahedron, angles 84 to 94°]", "P1": "3 Ni (2 at 2.29 and 1 at 2.31 Å) and 3 Mo at 2.47 Å", "P2": "3 Mn (2 at 2.34 and 1 at 2.39 Å), 3 Ni (1 at 2.36 and 2 at 2.37 Å) and 1 P at 2.44 Å", "P3": "3 Ni (1 at 2.25 and 2 at 2.27 Å) and 3 Mo at 2.46 Å", "P4": "3 Ni (2 at 2.28 and 1 at 2.30 Å) and 3 Mn (1 at 2.30 and 2 at 2.36 Å)"}, "shortest_distances_of_other_pairs_Å": {"Mn–Mn": 3.08, "Ni–Ni": 3.25}, "lowest_mixture_of_other_formulas": [{"formula": "MoNiP2", "space_group": "P6_3/mmc", "share_of_atoms": 0.5, "formation_energy_eV_per_atom": -0.628, "structure_is_from": "the Materials Project"}, {"formula": "MnNiP", "space_group": "Pnma", "share_of_atoms": 0.188, "formation_energy_eV_per_atom": -0.64, "structure_is_from": "the Materials Project"}, {"formula": "NiP2", "space_group": "Pnnm", "share_of_atoms": 0.188, "formation_energy_eV_per_atom": -0.436, "structure_is_by_analogy": true}, {"formula": "MnP", "space_group": "Pnma", "share_of_atoms": 0.125, "formation_energy_eV_per_atom": -0.558, "structure_is_from": "the Materials Project"}], "energy_above_that_mixture_meV_per_atom": 54}, "structure": {"cell": {"a": 3.329, "b": 10.843, "c": 5.753}, "sites": [["Mo", "1a", 0, 0, 0], ["Mo", "1c", 0.5, 0, 0.496], ["Mn", "1b", 0, 0.5, 0.0219], ["Mn", "1d", 0.5, 0.5, 0.4727], ["Ni", "2g", 0, 0.255, 0.9898], ["Ni", "2h", 0.5, 0.2567, 0.5054], ["P", "2g", 0, 0.1442, 0.3324], ["P", "2g", 0, 0.3876, 0.6652], ["P", "2h", 0.5, 0.1407, 0.8304], ["P", "2h", 0.5, 0.366, 0.1637]], "relaxed_in": "r²SCAN", "before_relaxation": {"source": "a calculated one from the Open Quantum Materials Database", "space_group": "P-6m2", "cell": {"a": 3.329, "c": 10.779}, "sites": [["Mo", "1a", 0, 0, 0], ["Mn", "1b", 0, 0, 0.5], ["Ni", "2g", 0, 0, 0.259], ["P", "2h", "1/3", "2/3", 0.1448], ["P", "2i", "2/3", "1/3", 0.382]]}}, "notes_on_the_results": {"notes": ["The crystal's relaxation began in space group P-6m2 with 8 atoms in the primitive cell, and didn't keep that symmetry.", "Through its 6 P, each Mo shares faces with 2 Ni, edges with 6 Mo, and corners with 12 Ni. Through its 6 P, each Mn shares faces with 2 Ni, edges with 6 Mn, and corners with 12 Ni. Through its 6 P, each Ni shares faces with 1 Mo and 1 Mn, edges with 6 Ni, and corners with 6 Mo and 6 Mn.", "The formation energy is relative to bcc Mo, antiferromagnetic δ-Mn (lower in r²SCAN than its usual form), ferromagnetic fcc Ni and black P (measured enthalpies usually start from red P or else from white P, which lies higher).", "The NiP₂ in the mixture lies 20 meV per atom below a measured form, which is in space group C2/c (COD 1526196).", "Against the structure on which the magnetic orders were first compared, the lowest one's relaxation shifts atoms by up to 0.14 Å."]}, "run_times": {"relaxation_and_ground_state": ["The learned potential PET-OMat, first guess at the structure, which DFT may not use (8 atoms): 9 s on 4 vCPUs (AMD EPYC).", "r²SCAN single point, 9 runs: from 10 s (8 atoms, 147 k-points, spin-polarised) to 33 s (16 atoms, 242 k-points, spin-polarised, light settings) on 4 vCPUs (AMD EPYC), summing to 3.0 min.", "r²SCAN single point, 11 runs (spin-polarised): from 16 s (8 atoms, 2,048 k-points) to 2.3 min (32 atoms, 512 k-points) on 16 vCPUs, summing to 7.4 min.", "r²SCAN relaxation, 2 runs (spin-polarised, 7 steps): 15 s (8 atoms, 484 k-points) and 89 s (32 atoms, 96 k-points) on 16 vCPUs (AMD EPYC).", "r²SCAN relaxation (8 atoms, 484 k-points, 6 steps): 21 s on 4 vCPUs (AMD EPYC).", "r²SCAN single point with band energies (32 atoms, 512 k-points, bands at 111 k-points, spin-polarised): 3.7 min on 16 vCPUs (AMD EPYC).", "Together these used 3.7 vCPU-hours."]}}